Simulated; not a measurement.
{"formula": "ZrTiSe4", "space_group": "P2/m", "property": "pair of antisites", "of": {"defect": "Ti and Zr on each other's sites", "charge": 0}, "method": {"name": "r²SCAN+rVV10 supercell, relaxed in a fixed cell", "program": "dft", "known_error": "It wasn't checked against measurement; in our tests larger cells changed it by up to 0.52 eV, and may change it by more where the two atoms aren't neighbours or leave their sites."}, "notes": ["Two nearby atoms of unlike elements, from among Ti and Zr, were exchanged in a supercell of 48 atoms that repeats every 11.5 Å, and all atoms were relaxed in the fixed cell."], "caution": "The crystal's structure or ground state is in some doubt; see the notes after the results.", "structure": {"cell": {"a": 6.37, "b": 3.675, "c": 6.113, "beta": 90.06}, "sites": [["Zr", "1a", 0, 0, 0], ["Ti", "1e", 0.5, 0.5, 0], ["Se", "2m", 0.3456, 0, 0.248], ["Se", "2n", 0.1787, 0.5, 0.7436]], "relaxed_in": "r²SCAN+rVV10", "starting_structure": "a calculated one from the Materials Project"}, "values": {"energy_to_exchange_two_nearby_atoms_eV": -0.06}, "ground_state": {"method": "r²SCAN+rVV10", "program": "dft", "energy_above_hull_meV_per_atom": 20, "magnetic_order": "none"}, "notes_on_the_results": {"notes": ["The pair is Ti–Zr (3.68 Å), whose exchange takes −0.06 eV. Since that is below zero, the crystal is lower with some atoms exchanged than in this order.", "The mean distance to the atoms that were nearest to each site goes from 2.58 to 2.68 Å with Zr on Ti's site (6 Se) and from 2.67 to 2.57 Å with Ti on Zr's site (6 Se).", "A learned potential (PET-OMat) gave DFT its first guess, and found no other low minimum by pushing the atoms around this pair, leaving aside any in which it goes back.", "The remaining notes are on the crystal's structure and ground state.", "The ground state's bands, in r²SCAN+rVV10, touch or overlap only slightly, and that functional can close a real gap."]}, "run_times": {"this_property": ["The learned potential PET-OMat, relaxations of a supercell with an antisite pair (48 atoms, 1 defect position): 15 s on 16 vCPUs (AMD EPYC).", "r²SCAN+rVV10 relaxation in a fixed cell, 2 runs (48 atoms, 16 k-points): 59 s (5 steps) and 59 s (4 steps) on 16 vCPUs (Intel Xeon).", "r²SCAN+rVV10 single point, 4 runs: from 9 s (6 atoms, 1,000 k-points) to 3.2 min (48 atoms, 5×5×5 k-mesh) on 16 vCPUs (Intel Xeon), summing to 6.0 min.", "r²SCAN+rVV10 single point (6 atoms, 128 k-points): 12 s on 4 vCPUs (Intel Xeon).", "Together these used 2.2 vCPU-hours.", "Its runs, timed or not, include those on the perfect crystal."]}}